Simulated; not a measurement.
{"material": "amorphous SiO₂/largely crystalline HfO₂ with an oxide layer of 50% Rb and 50% Ta", "family": "dipole layers between amorphous silica and largely crystalline hafnia", "design": {"dopant": "Rb", "codopant": "Ta", "share": 50}, "added_cations_1e14_per_cm2": {"Rb": 3.63, "Ta": 3.63}, "method": "Learned potentials made this structure. NEP89 quenched the two films, and PET-MAD relaxed them, and then, with every mass set to 25 u, melted the middle of the stack at 5000 K, held it at 3200 K for 4.5 ps, cooled it to 1400 K in 9 ps and then to 100 K, and relaxed it. r²SCAN at 500 eV (PAW, Γ point, dipole correction) then relaxed it for up to 12 steps, towards 0.12 eV/Å. Atoms tagged 0 stayed where the potentials put them, and those tagged 2 moved as one body. The undoped stacks' and crystalline oxides' values were calculated beforehand in the DFT code, with the same PAW files. A threshold shift is the vacuum step of a blank, which is the same stack with a layer of HfO₂, less this stack's.", "check_against_measurements": "This method missed its check: for six elements, differences between mean shifts were 0.32 V off, where 0.25 was allowed and predicting no change gives 0.44. That supports a large change's direction, and not its size. The other quantities are unchecked. No measured shift was compared for Rb.", "limits": "There is no silicon channel, gate metal or fixed charge, and the layer was put at the interface by hand. The potentials have no explicit long-range electrostatics. PET-MAD's energies favour large dipoles more than r²SCAN's do, so it probably exaggerates differences between layers. The slab's free faces can set its gap. The melt's height is fixed by an assumed volume for each oxide, which the added thickness mostly repeats.", "note": "This is one small glass. Its step scatters from glass to glass by 0.6 to 1.2 V, depending on the layer, so only the mean of many is a prediction. A state's shares are as the DFT code divides it among the atoms, and another division would give other shares.", "zero_of_the_shifts": "The blank only adds HfO₂ to HfO₂, which should shift nothing, yet its vacuum step lies 0.26 ± 0.05 V from that of the stack with no layer, for an unknown cause. So the zero of these shifts is unsure by about that much, and those from the blank were mostly more negative than the measured ones.", "threshold_shift_of_all_cells_V": {"mean": -1.18, "standard_error": 0.084, "cells": 128, "mean_from_the_stack_with_no_layer": -0.916}, "r2SCAN": {"vacuum_step_hafnia_less_silica_eV": -0.468, "slab_gap_eV": 3.736, "highest_filled_state_shares": {"O": 0.94, "Si": 0.05, "Hf": 0.0, "Ta": 0.0, "Rb": 0.01}, "lowest_empty_state_shares": {"O": 0.34, "Si": 0.0, "Hf": 0.07, "Ta": 0.58, "Rb": 0.01}, "threshold_shift_V": -0.328, "largest_force_left_eV_per_angstrom": 0.109, "dopants": {"Rb": {"effective_coordination_number": 5.62, "oxygen_bond_angstrom": 2.912, "share_of_its_oxygens_on_Si": 0.5, "share_of_its_oxygens_on_Hf": 0.45}, "Ta": {"effective_coordination_number": 5.32, "oxygen_bond_angstrom": 1.961, "share_of_its_oxygens_on_Si": 0.2, "share_of_its_oxygens_on_Hf": 0.65}}, "Si_O_Si_bridges": 45, "oxygens_on_one_Si": 6, "O_O_bonds": 0}, "structure_from_the_learned_potentials": {"cell_angstrom": [10.5, 10.5, 29.0], "elements": "O Si O O Si O O O Si O O O Si Si O O Si O O Si Si Si O O O O O O O Si Si O O Si O Si Si O Si O O O O O O O Si O O Si O Si O Si O Si O O O Si O O O Si O O Si Si O O O O O O Hf O O Hf O Hf O Hf O O Hf O O O O O O Hf O O Hf Hf O O Hf O Hf O O O O O O Hf Hf Hf O Hf O Hf Hf O Hf O O O O Hf O O O Hf Hf O O Hf O O O Hf O O Hf O O O Hf O O O O O Ta O Ta O Rb O O O Ta O O O Ta Rb O O Rb Rb", "tags": "11101001111001111000000001101101110011010000100011111010011010010000101122212222121121212211212111112211211111222112112211221221122212111222122111111111111111111111", "positions_angstrom": [[9.746, 6.154, 11.694], [8.415, 9.635, 11.836], [5.953, 6.154, 8.996], [5.727, 4.44, 7.198], [3.075, 7.932, 11.142], [9.86, 3.636, 5.798], [4.069, 10.345, 7.537], [7.799, 7.419, 10.214], [0.883, 2.227, 11.833], [6.807, 3.821, 9.527], [3.37, 7.043, 12.496], [3.89, 1.062, 5.194], [5.192, 7.603, 5.982], [6.16, 0.813, 10.776], [0.692, 5.034, 9.746], [3.237, 5.703, 8.96], [1.671, 6.157, 9.15], [2.062, 2.992, 5.547], [9.553, 6.292, 5.956], [6.739, 4.906, 8.355], [4.602, 10.347, 5.991], [10.162, 10.208, 6.424], [0.714, 2.523, 7.734], [4.682, 3.587, 5.11], [3.867, 2.398, 7.453], [4.019, 5.565, 14.858], [2.391, 1.639, 12.025], [0.279, 1.008, 5.627], [8.803, 2.147, 8.909], [8.457, 8.576, 9.278], [3.622, 2.554, 5.833], [1.788, 7.373, 10.268], [4.804, 0.927, 11.687], [3.445, 6.986, 14.193], [6.201, 0.14, 6.159], [4.479, 6.776, 8.826], [8.182, 6.806, 11.704], [0.413, 1.701, 10.318], [4.22, 1.172, 8.479], [3.125, 1.001, 9.65], [7.399, 4.626, 5.222], [4.439, 8.884, 5.284], [8.222, 4.952, 7.669], [5.248, 6.187, 5.187], [5.67, 1.094, 9.238], [1.017, 6.368, 7.663], [5.783, 4.693, 5.605], [9.318, 7.638, 8.292], [7.17, 5.806, 12.329], [10.338, 4.792, 11.093], [2.903, 9.523, 11.478], [3.273, 0.58, 11.214], [8.951, 0.227, 12.847], [8.778, 4.847, 6.122], [6.864, 9.966, 11.296], [7.301, 9.563, 6.662], [8.658, 9.953, 5.883], [0.879, 3.871, 11.963], [8.401, 8.192, 12.578], [10.303, 7.266, 7.047], [7.218, 1.986, 11.149], [10.142, 0.188, 7.978], [4.367, 7.405, 7.352], [8.024, 2.926, 10.092], [7.586, 9.566, 8.264], [0.325, 8.695, 6.394], [10.347, 1.604, 8.745], [0.586, 2.57, 6.119], [9.074, 3.816, 10.883], [6.732, 8.081, 6.259], [9.204, 9.534, 10.382], [4.314, 7.806, 10.076], [8.593, 9.49, 21.876], [5.094, 6.767, 22.075], [1.594, 8.241, 23.461], [1.577, 5.577, 18.273], [3.336, 1.846, 23.884], [10.34, 0.405, 22.354], [5.087, 4.238, 21.878], [10.34, 5.654, 22.361], [6.838, 5.303, 20.171], [5.096, 8.241, 23.465], [3.44, 2.917, 19.307], [8.992, 5.246, 18.076], [6.842, 0.403, 22.362], [3.328, 7.668, 16.708], [6.84, 1.843, 23.89], [6.767, 2.73, 19.985], [10.344, 9.536, 23.828], [1.592, 6.767, 22.073], [10.317, 5.443, 20.25], [8.052, 8.93, 16.771], [1.59, 1.517, 22.069], [10.366, 0.26, 20.125], [8.588, 2.99, 23.466], [1.566, 9.412, 19.776], [1.036, 9.855, 14.886], [3.172, 0.2, 20.293], [8.577, 4.099, 19.648], [3.419, 5.374, 20.187], [1.588, 2.989, 23.462], [6.847, 9.537, 23.838], [10.389, 2.944, 19.81], [10.203, 1.575, 16.06], [3.343, 7.097, 23.884], [3.761, 10.467, 16.566], [8.531, 2.579, 18.138], [4.84, 9.655, 19.809], [6.853, 1.447, 18.401], [3.278, 6.815, 18.588], [10.34, 1.842, 23.886], [3.342, 5.654, 22.36], [8.593, 6.768, 22.074], [10.314, 1.581, 18.257], [1.636, 4.048, 19.616], [8.59, 1.52, 22.072], [1.381, 8.298, 16.096], [8.335, 7.933, 18.585], [3.346, 9.539, 23.836], [10.345, 7.095, 23.889], [1.48, 2.754, 17.888], [8.77, 9.41, 19.833], [5.099, 9.488, 21.88], [5.092, 1.516, 22.076], [3.268, 8.209, 20.049], [8.595, 8.241, 23.462], [6.841, 5.652, 22.363], [1.467, 8.074, 18.2], [8.749, 0.026, 18.106], [3.341, 0.403, 22.359], [6.831, 4.285, 23.839], [1.598, 9.488, 21.875], [4.837, 0.876, 18.651], [5.088, 2.991, 23.464], [6.846, 10.394, 20.065], [8.724, 9.92, 15.223], [10.185, 6.741, 18.59], [8.582, 4.24, 21.881], [6.845, 7.093, 23.89], [1.588, 4.238, 21.879], [5.248, 4.135, 19.609], [10.333, 4.285, 23.835], [3.337, 4.288, 23.836], [5.06, 8.339, 18.311], [10.377, 8.191, 20.107], [1.642, 0.293, 18.134], [10.114, 0.494, 14.547], [6.112, 3.787, 15.115], [3.16, 1.531, 17.819], [4.323, 8.326, 14.576], [8.044, 5.758, 14.94], [3.548, 2.743, 16.289], [6.435, 10.276, 16.897], [1.866, 7.04, 14.647], [4.897, 8.887, 16.411], [10.021, 7.697, 16.554], [0.242, 1.835, 13.259], [6.541, 7.882, 16.044], [4.798, 4.195, 16.246], [4.982, 4.464, 12.069], [4.67, 5.393, 17.86], [5.77, 3.165, 17.704], [1.054, 4.102, 15.376], [6.339, 1.052, 14.276]]}, "structure_after_r2SCAN": {"cell_angstrom": [10.5, 10.5, 29.0], "elements": "O Si O O Si O O O Si O O O Si Si O O Si O O Si Si Si O O O O O O O Si Si O O Si O Si Si O Si O O O O O O O Si O O Si O Si O Si O Si O O O Si O O O Si O O Si Si O O O O O O Hf O O Hf O Hf O Hf O O Hf O O O O O O Hf O O Hf Hf O O Hf O Hf O O O O O O Hf Hf Hf O Hf O Hf Hf O Hf O O O O Hf O O O Hf Hf O O Hf O O O Hf O O Hf O O O Hf O O O O O Ta O Ta O Rb O O O Ta O O O Ta Rb O O Rb Rb", "tags": "11101001111001111000000001101101110011010000100011111010011010010000101122212222121121212211212111112211211111222112112211221221122212111222122111111111111111111111", "positions_angstrom": [[9.746, 6.181, 11.676], [8.33, 9.651, 11.731], [5.95, 6.157, 8.995], [5.727, 4.44, 7.198], [2.944, 8.013, 10.997], [9.86, 3.636, 5.798], [4.069, 10.345, 7.537], [7.795, 7.415, 10.21], [0.86, 2.281, 11.798], [6.82, 3.839, 9.534], [3.04, 7.05, 12.3], [3.89, 1.062, 5.194], [5.192, 7.603, 5.982], [6.123, 0.82, 10.731], [0.674, 5.067, 9.729], [3.232, 5.707, 8.992], [1.66, 6.173, 9.123], [2.062, 2.992, 5.547], [9.553, 6.292, 5.956], [6.739, 4.906, 8.355], [4.602, 10.347, 5.991], [10.162, 10.208, 6.424], [0.714, 2.523, 7.734], [4.682, 3.587, 5.11], [3.867, 2.398, 7.453], [3.36, 5.722, 14.651], [2.348, 1.663, 12.036], [0.279, 1.008, 5.627], [8.799, 2.146, 8.92], [8.447, 8.563, 9.264], [3.622, 2.554, 5.833], [1.697, 7.511, 10.059], [4.763, 0.92, 11.632], [2.835, 7.126, 13.968], [6.201, 0.14, 6.159], [4.479, 6.776, 8.826], [8.192, 6.834, 11.717], [0.427, 1.716, 10.294], [4.22, 1.172, 8.479], [3.102, 1.068, 9.626], [7.399, 4.626, 5.222], [4.439, 8.884, 5.284], [8.222, 4.952, 7.669], [5.248, 6.187, 5.187], [5.67, 1.124, 9.196], [1.017, 6.368, 7.663], [5.783, 4.693, 5.605], [9.318, 7.638, 8.292], [7.176, 5.83, 12.328], [10.334, 4.818, 11.079], [2.795, 9.583, 11.378], [3.218, 0.626, 11.183], [8.79, 0.386, 12.593], [8.778, 4.847, 6.122], [6.795, 9.93, 11.151], [7.301, 9.563, 6.662], [8.658, 9.953, 5.883], [0.924, 3.927, 11.915], [8.387, 8.254, 12.545], [10.303, 7.266, 7.047], [7.17, 1.99, 11.131], [10.142, 0.188, 7.978], [4.367, 7.405, 7.352], [8.019, 2.926, 10.106], [7.586, 9.566, 8.264], [0.325, 8.695, 6.394], [10.347, 1.604, 8.745], [0.586, 2.57, 6.119], [9.084, 3.807, 10.9], [6.732, 8.081, 6.259], [9.199, 9.533, 10.336], [4.268, 7.839, 10.043], [7.797, 9.73, 21.497], [4.298, 7.007, 21.696], [0.798, 8.482, 23.082], [0.809, 5.777, 17.89], [2.54, 2.086, 23.506], [9.544, 0.645, 21.976], [4.291, 4.478, 21.5], [9.544, 5.894, 21.983], [6.05, 5.541, 19.804], [4.3, 8.481, 23.086], [2.689, 3.134, 19.006], [8.193, 5.467, 17.732], [6.046, 0.643, 21.983], [2.614, 7.803, 16.353], [6.044, 2.083, 23.511], [6.016, 2.944, 19.664], [9.548, 9.777, 23.449], [0.796, 7.007, 21.694], [9.539, 5.674, 19.879], [7.368, 9.151, 16.39], [0.794, 1.758, 21.69], [9.577, 0.478, 19.771], [7.792, 3.23, 23.087], [0.784, 9.614, 19.405], [0.532, 10.053, 14.792], [2.38, 0.447, 19.867], [7.791, 4.316, 19.299], [2.622, 5.601, 19.83], [0.792, 3.229, 23.083], [6.051, 9.777, 23.459], [9.612, 3.183, 19.478], [9.511, 1.897, 15.777], [2.547, 7.337, 23.506], [3.02, 10.632, 16.36], [7.764, 2.799, 17.803], [4.067, 9.873, 19.44], [6.12, 1.635, 18.09], [2.526, 7.011, 18.248], [9.544, 2.082, 23.507], [2.546, 5.894, 21.981], [7.797, 7.008, 21.695], [9.554, 1.818, 17.953], [0.875, 4.272, 19.265], [7.794, 1.76, 21.694], [0.671, 8.352, 15.753], [7.585, 8.159, 18.194], [2.55, 9.779, 23.457], [9.549, 7.335, 23.51], [0.741, 2.96, 17.596], [7.997, 9.622, 19.467], [4.303, 9.728, 21.501], [4.296, 1.756, 21.697], [2.499, 8.445, 19.682], [7.799, 8.481, 23.084], [6.045, 5.893, 21.984], [0.719, 8.26, 17.843], [7.994, 0.248, 17.751], [2.545, 0.644, 21.98], [6.035, 4.525, 23.46], [0.802, 9.728, 21.496], [4.131, 1.124, 18.341], [4.292, 3.231, 23.085], [6.08, 10.596, 19.704], [8.169, 10.18, 14.922], [9.416, 6.948, 18.237], [7.786, 4.48, 21.502], [6.049, 7.333, 23.511], [0.792, 4.478, 21.5], [4.484, 4.339, 19.285], [9.537, 4.525, 23.457], [2.541, 4.528, 23.458], [4.331, 8.516, 17.979], [9.603, 8.407, 19.737], [0.826, 0.498, 17.794], [9.664, 0.706, 14.364], [5.37, 3.92, 14.774], [2.389, 1.696, 17.56], [3.631, 8.534, 14.292], [7.404, 5.77, 15.045], [2.814, 2.892, 16.028], [5.72, 10.486, 16.53], [1.219, 7.189, 14.236], [4.195, 9.093, 16.1], [9.282, 7.807, 16.176], [0.079, 1.958, 13.154], [5.855, 8.115, 15.68], [4.09, 4.315, 15.966], [4.835, 4.698, 12.022], [3.903, 5.56, 17.538], [5.083, 3.382, 17.386], [0.458, 4.318, 15.029], [6.038, 1.405, 14.107]]}, "run_times": ["melt and quench of 2 cells with the learned potential PET-MAD, 64 runs (164 atoms): 2,657 to 6,683 s each on 4 vCPUs (AMD EPYC, Intel Xeon).", "r²SCAN relaxation, 128 runs (164 atoms): 102 to 1,099 s each on 16 vCPUs (AMD EPYC, Intel Xeon).", "HSE06 single point, 4 runs (164 atoms): 450 to 1,037 s each on 16 vCPUs (AMD EPYC, Intel Xeon)."]}